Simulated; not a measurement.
{"conductor": "CoAl (CsCl type)", "space_group": "Pm-3m (221)", "shape": "a free-standing wire along [110]", "atoms_in_the_bare_cut's_repeat": "Al3Co3", "nominal_diameter_nm_at_PBEsol's_lattice": 0.46, "series": ["The wires of CoAl (CsCl type) along [110]"], "about": "The ballistic conductance counts the channels that are open along the current, with the atoms at rest. It's the most that this perfect periodic structure could pass, with ideal contacts, and isn't a resistivity: a real line conducts far less once it's longer than a mean free path, and roughness can scatter its surface's states most.", "method": "Plane-wave PAW DFT in VASP, in PBEsol, r²SCAN and RPBE, at 450 eV, with the datasets Al and Co, about 11 Å of vacuum and no dipole correction. The structure is PBEsol's, and in r²SCAN and RPBE it's scaled evenly to that method's own bulk volume, without being relaxed again. The self-consistent run, which gives the work function, has a Gaussian smearing of 0.06 eV, and k-points that span 60 Å or more. In its fixed potential we took the bands and their slopes at 68 k-points in PBEsol, on a mesh that is 5 times as fine near the Fermi level. Our own script then continued each level linearly across its cell of that mesh, found the chemical potential at 300 K, and averaged the number of open channels over the electrons' energies. The bulk's values are calculated likewise, along the same direction. The nominal diameter and cross-section are those of a cylinder that holds the conductor's atoms at the bulk's mean volume for an atom. The excess energy is at 0 K, over as much of the bulk crystal as its atoms make. 1 fΩ m² is 10⁻¹⁵ Ω m², and one quantum is 77.5 µS.", "structure_found_by": "Of the round cuts of about this diameter through the crystal, we took the one that breaks the fewest bonds for its girth and keeps near the formula, by a count of bonds and not by DFT. It keeps PBEsol's bulk lattice along its axis, in the shortest repeat. PBEsol relaxed all its atoms, both as cut and from a shaken start with no symmetry. The shaken one ended no lower, to within 4 meV, so PBEsol then relaxed the other. Longer repeats and other packings weren't searched, so it needn't be the lowest form, and a real wire might reconstruct or break up. PBEsol's relaxation has 0.1 eV of smearing, and k-points that span 40 Å or more. With those it also tried a start with parallel moments and one with mixed signs. The cell is 0.226 eV lower with moments, so it was relaxed again with them, and the other methods start from those. Each method's final run also started from larger moments, whose state is taken, with no further relaxation, if it's over 3 meV lower. PBEsol was also searched again with its final run's settings, from parallel and mixed moments, and the lowest settled state is taken if it's over 3 meV lower, in that method alone and with no further relaxation. Another magnetic order may be lower still.", "tests": "Our sums gave free electrons' exact conductance within 1% in one, two and three dimensions, but they can miscount at a node or a small gap, usually upwards, unless the mesh there is very fine. Several metals' bulk conductances are within about 1% of those that a second code, our DFT code, gave by another method, and CoSi's and CuAl2's within 3%. A finer mesh moved most tested bulks' by at most about 1%. In six wires, of Cu, Ru, Mo, NiAl, CoSi and NbAs, a cutoff of 600 eV, 5 Å more vacuum or denser k-points in the self-consistent run moved r²SCAN's conductance by at most 1.3%, its excess energy by 0.2% and its work function by 0.09 eV (2%). Two other settings matter more. ", "lab_check": "The conductance hasn't been checked against measurements. The work functions missed our check, on 24 clean faces of ten elements, in films of 1.5 nm or more, against Derry, Kern and Worth's recommended values (as arXiv:1902.07811 quotes them). On average r²SCAN's were 0.28 eV (5.9%) off, PBEsol's 0.20 eV (4.2%) and RPBE's 0.41 eV (8.7%), mostly too low, where our mark was 5%. Their changes between faces were 38 to 43% off, against a mark of 35%, though about 89% had the right sign.", "doubts": ["Some of these results are doubtful; see the notes after them."], "results": {"PBEsol": {"ballistic_conductance_along": {"[110]": {"in_quanta_of_2e2_over_h": 2.0, "per_area_of_the_cross_section_per_fOhm_m2": 0.917, "the_bulk's_per_fOhm_m2": 0.436, "over_the_bulk's": 2.1, "quanta_with_the_chemical_potential_shifted_by_eV": {"-0.2": 1.45, "-0.1": 1.97, "+0.1": 2.09, "+0.2": 2.6}, "percent_in_the_up_spin": 75, "conductivity_over_the_bulk's_if_all_states_had_one_lifetime": 2.44}}, "density_of_states_at_the_chemical_potential_per_eV_and_atom_of_the_conductor": 0.414, "the_bulk's_density_of_states": 0.343, "work_function_eV": 4.13, "excess_energy_eV_per_atom": 1.742, "excess_energy_per_nominal_surface_J_m2": 2.88, "moments_in_the_atoms'_spheres_muB": {"least": -0.03, "most": 1.59, "sum": 3.03}}, "r²SCAN": {"lengths_scaled_by": 0.9994, "ballistic_conductance_along": {"[110]": {"in_quanta_of_2e2_over_h": 1.2, "per_area_of_the_cross_section_per_fOhm_m2": 0.551, "the_bulk's_per_fOhm_m2": 0.379, "over_the_bulk's": 1.45, "quanta_with_the_chemical_potential_shifted_by_eV": {"-0.2": 1.99, "-0.1": 1.71, "+0.1": 0.885, "+0.2": 1.71}, "percent_in_the_up_spin": 100, "conductivity_over_the_bulk's_if_all_states_had_one_lifetime": 2.26}}, "density_of_states_at_the_chemical_potential_per_eV_and_atom_of_the_conductor": 0.293, "the_bulk's_density_of_states": 0.299, "work_function_eV": 4.1, "excess_energy_eV_per_atom": 1.633, "excess_energy_per_nominal_surface_J_m2": 2.7, "moments_in_the_atoms'_spheres_muB": {"least": -0.06, "most": 1.85, "sum": 4.35}}, "RPBE": {"lengths_scaled_by": 1.0172, "ballistic_conductance_along": {"[110]": {"in_quanta_of_2e2_over_h": 2.03, "per_area_of_the_cross_section_per_fOhm_m2": 0.897, "the_bulk's_per_fOhm_m2": 0.419, "over_the_bulk's": 2.14, "quanta_with_the_chemical_potential_shifted_by_eV": {"-0.2": 2.07, "-0.1": 2.0, "+0.1": 2.28, "+0.2": 1.9}, "percent_in_the_up_spin": 75, "conductivity_over_the_bulk's_if_all_states_had_one_lifetime": 2.63}}, "density_of_states_at_the_chemical_potential_per_eV_and_atom_of_the_conductor": 0.422, "the_bulk's_density_of_states": 0.374, "work_function_eV": 4.01, "excess_energy_eV_per_atom": 1.458, "excess_energy_per_nominal_surface_J_m2": 2.33, "moments_in_the_atoms'_spheres_muB": {"least": -0.04, "most": 1.66, "sum": 3.25}}}, "agreement_on_the_conductance_per_area": {"[110]": {"range_across_methods_as_percent_of_their_mean": 46, "it_is": "above the bulk's in every method"}}, "inside_the_wire": {"about": "In PBEsol. The shares of the conductance along [110] weigh each state by its projections on the atoms' spheres, which favour d orbitals.", "a_bond_joins_atoms_of_the_ideal_cut_within_A": 2.93, "percent_of_the_bulk's_bonds_lost": 57, "mean_change_in_a_bond's_length_percent": 2.3, "widest_distance_across_between_nuclei_A": 3.4, "percent_of_atoms_that_lost_a_bond": 100, "percent_of_the_conductance_on_those": 100}, "structure_in_PBEsol": {"repeat_A": [[3.9926, 0.0, 0.0]], "currents'_directions": {"[110]": [1.0, 0.0, 0.0]}, "atoms_A": [["Co", 0.0, 3.179, 6.066], ["Al", 1.996, 2.258, 7.2], ["Co", 1.996, 4.569, 7.229], ["Al", 0.0, 5.548, 6.396], ["Co", 0.0, 3.809, 8.141], ["Al", 1.996, 3.738, 4.978]], "their_moments_muB": [0.46, -0.01, 0.99, 0.0, 1.57, -0.03]}, "notes_on_the_results": {"doubts": ["An atom moved by 1.4 Å from the ideal cut, so this has partly rebuilt itself, and may no longer have the named faces or the crystal's packing."]}, "run_times": ["PBEsol relaxation of a bulk crystal, in VASP (2 atoms): 5 s on 16 vCPUs (AMD EPYC).", "PBEsol bands of a bulk crystal, in VASP (2 atoms): 82 s on 16 vCPUs (AMD EPYC).", "r²SCAN relaxation of a bulk crystal, in VASP, 2 runs (2 atoms): 16 to 30 s each on 16 vCPUs (AMD EPYC).", "r²SCAN bands of a bulk crystal, in VASP (2 atoms): 194 s on 16 vCPUs (AMD EPYC).", "RPBE relaxation of a bulk crystal, in VASP, 2 runs (2 atoms): 6 to 12 s each on 16 vCPUs (AMD EPYC).", "RPBE bands of a bulk crystal, in VASP (2 atoms): 70 s on 16 vCPUs (AMD EPYC).", "PBEsol relaxation of a wire, in VASP, which ended unfinished, 2 runs (6 atoms): 222 to 235 s each on 16 vCPUs (AMD EPYC).", "PBEsol relaxation of a wire, in VASP, 4 runs (6 atoms): 25 to 176 s each on 16 vCPUs (AMD EPYC, Intel Xeon).", "PBEsol single point of a wire, in VASP, 5 runs (6 atoms): 45 to 212 s each on 16 vCPUs (AMD EPYC, Intel Xeon).", "PBEsol bands of a wire, in VASP (6 atoms): 369 s on 16 vCPUs (AMD EPYC).", "PBEsol single point of a bulk crystal, in VASP (2 atoms): 14 s on 16 vCPUs (AMD EPYC).", "r²SCAN bands of a wire, in VASP (6 atoms): 769 s on 16 vCPUs (AMD EPYC).", "r²SCAN single point of a wire, in VASP (6 atoms): 285 s on 16 vCPUs (AMD EPYC).", "r²SCAN single point of a bulk crystal, in VASP (2 atoms): 35 s on 16 vCPUs (Intel Xeon).", "RPBE bands of a wire, in VASP (6 atoms): 290 s on 16 vCPUs (Intel Xeon).", "RPBE single point of a wire, in VASP (6 atoms): 42 s on 16 vCPUs (AMD EPYC).", "RPBE single point of a bulk crystal, in VASP (2 atoms): 23 s on 16 vCPUs (AMD EPYC)."]}